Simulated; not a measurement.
{"guest": "Ga", "face": "Al₃Sc(111)", "about": "Ga in place of Sc, from the face inwards. That bears on whether it gathers at the face of a growing film of Al3Sc, or is buried in it. The face was cut from the crystal with a = 4.09 Å, with Al and Sc outermost.", "method": "Plane-wave PAW DFT in VASP 6.6.1, with its usual datasets at 450 eV. rev-vdW-DF2 made the structures, from the proposals of the learned potential PET-MAD. RPBE, BEEF-vdW and r²SCAN+rVV10 are single points on those, with all lengths scaled to each one's own lattice. The face is an ideal one, in a small cell with no other defect, and energies are electronic unless they say otherwise. The slab is Al54Sc18, 12.0 Å thick with its lowest 24 atoms held, in a cell of 0.87 nm² by 25.3 Å. Its k-mesh is 2×2 shifted for structures and 4×4 shifted for energies, which are extrapolated from a Gaussian smearing of 0.2 eV, and have a dipole correction. The slab's runs have no spin, and each state was tested for a magnet from one start in rev-vdW-DF2. Against rev-vdW-DF2's, lengths are +1.1% in RPBE, +0.1% in BEEF-vdW, -0.3% in r²SCAN+rVV10. The guest is counted from GaH3 less 3/2 H2, in the gas, and the atom that it replaces from solid Sc, which needn't be in equilibrium with this compound.", "search": "One Sc atom was replaced in each of 3 of its planes. At each site, PET-MAD relaxed 32 starts up to 1.5 Å off the site, and DFT the lowest one or two that stayed within 2.4 Å of it and left the other atoms on theirs. Any structure in which whole planes of the film had slid was set aside, even if lower, since these values are for the unfaulted film. The guest may be lower between the atoms, on top of the face, or where a neighbour has filled the site, none of which is sought here, and nor is any barrier.", "known_errors": ["Our check against measurements, mostly quoted ones, had only lone atoms in pure metals, with no halogen and only two on a lattice site. It added the interstitials' zero-point energies. For the deepest H's energy against the enthalpy of solution in the bulk, in 14 cases (H), rev-vdW-DF2 was off by a mean 0.11 eV (24% of their mean size), and by 21% in the changes between them, which met our mark. The first figure is 42% in RPBE, 52% in BEEF-vdW and 23% in r²SCAN+rVV10. For the face's state against the deepest, beside the enthalpy of segregation, in 15 cases (C, S, Si and H), rev-vdW-DF2 was off by a mean 0.29 eV (23% of their mean size), and by 56% in the changes between them, which missed our mark. The first figure is 25% in RPBE, 25% in BEEF-vdW and 30% in r²SCAN+rVV10. Those on a lattice site were off by 0.70 eV (50%) and 0.75 eV (79%), against measurements that we had marked beforehand as weak.", "In random samples, the differences between a case's states and tops moved by a mean 0.01 eV (1% of their mean size) and at most 0.10 eV, in 174 cases, with two more k-points each way in rev-vdW-DF2. Lone atoms' formation energies then moved by a mean 0.01 eV (1% of their mean size) and at most 0.14 eV, in 171 cases. The Bader charges' grid wasn't tested.", "Our DFT code, a second code with its own datasets, differed on the energies between states and tops by a mean 0.02 eV (1% of their mean size) and at most 0.14 eV, in 122 cases, and in r²SCAN+rVV10 by a mean 0.02 eV (1% of their mean size) and at most 0.15 eV, in 122 cases. It didn't repeat the formation energies.", "On lattice sites, a larger slab moved those differences in rev-vdW-DF2 by a mean 0.11 eV (13% of their mean size) and at most 0.53 eV, in 18 cases, and the formation energies by a mean 0.09 eV (5% of their mean size) and at most 0.59 eV, in 20 cases.", "Between the atoms, a larger slab moved those differences in rev-vdW-DF2 by a mean 0.08 eV (4% of their mean size) and at most 0.37 eV, in 9 cases, and the formation energies by a mean 0.05 eV (4% of their mean size) and at most 0.20 eV, in 9 cases.", "With three times the starts, on the same potential, 1 of 119 states and 1 of 15 tops were new or over 0.05 eV lower."], "sites": [{"site_under_the_outermost_atoms_Å": 0.2, "the_guest_lies": "in the site", "formation_energy_eV": {"rev-vdW-DF2": 0.18, "RPBE": 0.41, "BEEF-vdW": 0.26, "r²SCAN+rVV10": 0.35, "range": "0.23 eV, 77% of their mean size", "signs": "agree"}, "energy_over_that_at_4.9_Å_eV": {"rev-vdW-DF2": -1.09, "RPBE": -1.0, "BEEF-vdW": -1.14, "r²SCAN+rVV10": -1.16, "range": "0.16 eV, 15% of their mean size", "signs": "agree"}, "in_rev-vdW-DF2": {"move_off_the_site_Å": 0.62, "height_over_the_clean_face's_outermost_atoms_Å": 0.38, "nearest_neighbours_Å": {"Al": [2.9, 2.9, 2.92, 2.92, 2.97, 2.97, 3.23, 3.23, 3.29]}, "bader_charge_e": -0.31, "largest_move_of_a_film_atom_Å": 0.12, "it_and_its_neighbours_Å": "Ga 0.00 0.00 0.38; Al -0.03 2.86 -0.11; Al 2.49 1.40 -0.11; Al 2.47 -1.48 -0.11; Al -2.52 1.40 -0.11; Al -0.03 -2.92 -0.15; Al -2.52 -1.49 -0.15; Al 1.62 -0.05 -2.42; Al -0.85 1.38 -2.41; Al -0.85 -1.47 -2.44"}}, {"site_under_the_outermost_atoms_Å": 2.6, "the_guest_lies": "in the site", "formation_energy_eV": {"rev-vdW-DF2": 0.76, "RPBE": 0.93, "BEEF-vdW": 0.89, "r²SCAN+rVV10": 0.99, "range": "0.23 eV, 26% of their mean size", "signs": "agree"}, "energy_over_that_at_4.9_Å_eV": {"rev-vdW-DF2": -0.51, "RPBE": -0.48, "BEEF-vdW": -0.51, "r²SCAN+rVV10": -0.52, "range": "0.04 eV, 8% of their mean size", "signs": "agree"}, "in_rev-vdW-DF2": {"move_off_the_site_Å": 0.23, "height_over_the_clean_face's_outermost_atoms_Å": -2.35, "nearest_neighbours_Å": {"Al": [2.85, 2.86, 2.87, 2.87, 2.88, 2.88, 2.88, 2.88, 2.93, 3.0, 3.01, 3.01]}, "bader_charge_e": -0.48, "largest_move_of_a_film_atom_Å": 0.06, "it_and_its_neighbours_Å": "Ga 0.00 0.00 -2.35; Al 2.46 -1.43 -2.52; Al -2.47 1.42 -2.52; Al 0.01 -2.86 -2.53; Al -2.49 -1.42 -2.53; Al 0.84 -1.45 -0.02; Al -1.68 0.01 -0.02; Al 2.48 1.46 -2.53; Al 0.02 2.88 -2.53; Al 0.86 1.48 0.03; Al -0.82 -1.41 -4.88; Al 1.64 0.01 -4.88; Al -0.82 1.43 -4.88"}}, {"site_under_the_outermost_atoms_Å": 4.9, "the_guest_lies": "in the site", "formation_energy_eV": {"rev-vdW-DF2": 1.27, "RPBE": 1.41, "BEEF-vdW": 1.4, "r²SCAN+rVV10": 1.52, "range": "0.25 eV, 18% of their mean size", "signs": "agree"}, "in_rev-vdW-DF2": {"move_off_the_site_Å": 0.1, "height_over_the_clean_face's_outermost_atoms_Å": -4.82, "nearest_neighbours_Å": {"Al": [2.84, 2.84, 2.85, 2.86, 2.86, 2.86, 2.86, 2.87, 2.87, 2.94, 2.95, 2.95]}, "bader_charge_e": -0.47, "largest_move_of_a_film_atom_Å": 0.05, "it_and_its_neighbours_Å": "Ga 0.00 0.00 -4.82; Al -1.64 0.00 -2.51; Al 0.82 -1.42 -2.51; Al 0.82 1.43 -2.49; Al 2.47 -1.42 -4.92; Al -2.47 1.43 -4.92; Al 0.01 -2.86 -4.92; Al -2.48 -1.43 -4.92; Al 2.48 1.44 -4.92; Al 0.00 2.87 -4.92; Al -0.82 -1.42 -7.27; Al 1.65 0.01 -7.27; Al -0.82 1.43 -7.27"}}], "run_times": ["rev-vdW-DF2 single points on a crystal at several volumes in VASP, 2 runs (2 to 4 atoms): 396 to 442 s each on 16 vCPUs (AMD EPYC).", "RPBE single points on a crystal at several volumes in VASP, 2 runs (2 to 4 atoms): 30 to 56 s each on 16 vCPUs (AMD EPYC).", "BEEF-vdW single points on a crystal at several volumes in VASP, 2 runs (2 to 4 atoms): 408 to 589 s each on 16 vCPUs (AMD EPYC).", "r²SCAN+rVV10 single points on a crystal at several volumes in VASP, 2 runs (2 to 4 atoms): 170 to 231 s each on 16 vCPUs (AMD EPYC).", "a search with the learned potential PET-MAD, 4 runs (72 atoms): 47 to 71 s each on 16 vCPUs (AMD EPYC, Intel Xeon).", "rev-vdW-DF2 relaxation of a slab in VASP, with the learned potential PET-MAD choosing the steps, 5 runs (72 atoms): 344 to 552 s each on 16 vCPUs (AMD EPYC, Intel Xeon).", "rev-vdW-DF2 single point on a slab in VASP, with Bader's charges by critic2, 4 runs (72 atoms): 544 to 644 s each on 16 vCPUs (AMD EPYC, Intel Xeon).", "RPBE, BEEF-vdW and r²SCAN+rVV10 single points on a slab in VASP, 4 runs (72 atoms): 2,235 to 4,830 s each on 16 vCPUs (AMD EPYC).", "rev-vdW-DF2 test for spin in VASP, 4 runs (72 atoms): 769 to 1,312 s each on 16 vCPUs (AMD EPYC, Intel Xeon).", "rev-vdW-DF2 relaxation of a molecule, and its single points in four functionals, in VASP, 2 runs (2 to 4 atoms): 132 to 321 s each on 16 vCPUs (AMD EPYC)."]}